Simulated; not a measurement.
{"film": "amorphous InGaZnO₄ of low density (5.24 g/cm³)", "defect": "one added H", "series": "Added H atoms in amorphous InGaZnO₄ of low density (5.24 g/cm³), from site to site", "method": "Plane-wave PAW DFT in our DFT code, at the one k-point (¼, ¼, ¼) and at the film's own fixed lattice. r²SCAN found the structures, with the middle of a smooth cutoff at 330 eV in the searches and then at 540 eV. HSE06, DD-PBE0 and HISS are single points at those structures, at 510 eV. DD-PBE0 has 1/ε∞ = 0.307 of exact exchange, by the film's calculated ε∞, and HISS is a double range-separated hybrid. An even number of electrons was relaxed without spin, and then tested for a lower magnetic state in r²SCAN, but in the hybrids only at saddles with a narrow gap. \"HSE06, relaxed\" is no single point, but has each structure converged again in HSE06. At each charge DFT relaxed starting structures about the site, and for a full shell that stayed there a learned potential proposed more. The lowest form at the site was taken, which needn't be the lowest in the cell. Where hops were searched, it then settled, step by step, into any lower minimum that it reaches with its electrons kept, either over less than 0.2 eV or, if that minimum is no hop away, by a way no higher than its lowest hop. Values are for the settled form unless they say otherwise. H was searched throughout one sphere, of radius 3.5 Å about an O, so its forms lie at different places. At +1 it's a hydroxyl. At −1 it was searched as H⁻ on metal, and separately as a hydroxyl beside two electrons that metals trap within 4.2 Å of the H, and a level takes the lower of those in each method unless it says otherwise. That second search mostly began by drawing two metals together as the O between them made way. It had no learned potential, hops or settling, so how fast its form arises is unknown, and charge 0 wasn't started from it. A formation energy has the Fermi level at the conduction edge, counts O from ½O₂ and H from ½H₂ at rest, and has Kumagai and Oba's correction for a charge's images. A level (q/q′) is the Fermi level at which those charges tie. Levels are counted from the same method's conduction edge in the perfect cell, with its atoms at rest, so a negative one is in the gap and a positive one in the band. That edge is at Γ, from a 2×2×2 mesh. Electrons that spread over more than a quarter of the atoms are the band's, and give no value. Atoms' shares and charges, lengths and harmonic wavenumbers are r²SCAN's. A free energy adds the ideal gas and three modes for each atom that comes or goes, and no other change in the film's vibrations or edges. To see whether the glass itself had relaxed, each full shell's form was undone, with any missing O put back in the best of up to 25 holes. A form one hop away wasn't, and may include such a gain. It's the end of one of the lowest few hops, and others may end lower. In, Ga and Zn count as bonded to O within 2.65, 2.35 and 2.5 Å, and to H within 2.45, 2.2 and 2.25. A bond to O is broken or made if it passes that by 0.15 Å on both sides. Coordinates are in Å from the O, the vacant site, the H or the middle of two H.", "film's_making": "The film is modelled by 8 cubic, periodic and stoichiometric cells of 168 atoms, with no surface and no hydrogen of their own. A learned potential cooled each from a melt, at 10 K/ps from 1,900 to 700 K, in a swollen box that it then released, which left it less dense, with wider voids. r²SCAN relaxed the cells to zero pressure, though a cube keeps a shear stress of about 1 GPa, and aged them: it put a vacancy (neutral, and +2) or a proton at each O, or a hydride beside each metal atom, relaxed, undid that and relaxed again, and kept any form that was over 0.04 eV lower with no O–O or metal–metal bond. A wider search can still find lower ones. A sputtered or ALD film isn't made so, and its structure may differ.", "known_errors": "At 34 sites r²SCAN's search was repeated with twice the effort and another seed. Of their 60 forms, 49 kept their energy within 0.05 eV. Seven came out lower, by up to 0.4 eV (about 30% of r²SCAN's gap), and four higher, by up to 0.75. Forms in five compositions were relaxed again in cells eight times as large, in r²SCAN at the lower cutoff and with no new search. Some bare vacancies then gave their electrons to the band, and fell by 0.4 to 1.5 eV (30% of r²SCAN's gap or more), so the small cell can hold forms that a film wouldn't. They were all three neutral ones whose filled level lay within 0.3 eV of the conduction edge, three of 13 from there to 0.7, and seven of nine at +1 within 0.6, but none of 13 deeper forms. With electrons kept at the defect, 39 levels moved by 0.05 eV (root mean square; 4% of that gap), and 81 formation energies by 0.06, but 20 others, in which more than five atoms move over 0.5 Å, by 0.18 (15%). At the same structures, 16 r²SCAN levels differed in VASP by 0.04 eV, and 40 formation energies by 0.07 (root mean squares; 3 and 5% of the gap). From each method's conduction edge, 29 levels lay on average 0.57 eV higher in r²SCAN than in the RPA with G₀W₀'s edge, and 0.40 higher in HSE06 (19 and 14% of G₀W₀'s gap). DD-PBE0's and HISS's differed from the RPA's by 2 and 5% of it (root mean squares), though their gaps are 17% wider. Those tests were made before the hydroxyl was searched at −1. With about twice the starts its energy stayed within 0.05 eV at 17 of 24 sites, fell at six, by up to 0.3 eV (about 25% of r²SCAN's gap), and rose at one, by 0.4. A site then also starts from the whole cell's other minima, which lowered about one in eight, by a median of 0.3 eV and up to 1.2. Others may be missed by as much. In cells eight times as large, 20 forms with two electrons trapped beside one H were relaxed again too. Five of the nine whose filled level lay over r²SCAN's conduction edge or within 0.3 eV of it gave them to the band, but none of 11 deeper ones. With their electrons kept, their levels moved by 0.05 eV (root mean square; 3% of r²SCAN's gap). With the hydroxyl, 13 r²SCAN levels differed in VASP by 0.02 eV (2% of the gap), and 11 lay on average 0.57 eV over the RPA's, HSE06's 0.36 over, DD-PBE0's 0.04 under and HISS's 0.06 over (19, 12, 1 and 2% of G₀W₀'s gap). The correction for images puts its whole charge at the H, which by a model of two point charges lowers its level by about 0.02 eV.", "lab_check": "We found no measured thermodynamic level or formation energy of this defect in an amorphous film, so those and their trends with composition are unchecked. r²SCAN and HSE06 make H a shallow donor in crystalline ZnO, In₂O₃ and β-Ga₂O₃, as H or muonium is observed to be, while DD-PBE0 and HISS put its (+1/−1) level 0.3 eV under β-Ga₂O₃'s conduction edge. In dense amorphous InGaZnO₄ each method makes the lowest H⁺ stabler than the lowest H⁻ up to the conduction edge, in all eight cells, and in HSE06 no neutral atom was stable at any of 58 sites, as measured carriers and muons imply. A hydroxyl beside two trapped electrons, which was searched after that check, is stabler than the cell's lowest H⁺ at the edge in one of them in DD-PBE0 and HISS, and in none in r²SCAN or HSE06. With no bar set, H⁻'s filled level there (at the 50 or so sites where it stood out from the valence band) was on average 27% shallower in HSE06 than a measured state that grows with H but may be OH's, and 3 to 6% deeper in HISS and DD-PBE0. Five of hydrogen's harmonic wavenumbers in crystalline ZnO and In₂O₃ were 5.3% from measured ones in r²SCAN (root mean square, with the stretches' anharmonicity taken out), which just misses our bar of 5%. HSE06's gap of amorphous InGaZnO₄ is 21% under measured ones, and DD-PBE0's and HISS's are 8 to 9% over.", "cell": {"atoms": "In24 Ga24 Zn24 O96", "side_Å": 13.43, "film's_density_g/cm³": 5.24}, "site": "cell 1, site 110, an O that was chosen at random, apart from its cell's others", "cell's_gap_eV": {"r²SCAN": 1.5, "HSE06": 2.66, "DD-PBE0": 3.92, "HISS": 3.55, "HSE06, relaxed": 2.73}, "calculated_static_permittivity_in_the_correction": 10.0, "charges": [{"charge": "+1", "starting_structures": "54, of which 20 went to another place or bonding", "hydrogen_is": "a hydroxyl", "hydrogen": [{"nearest_O_Å": 0.968, "next_O_Å": 2.22, "between_those_O_Å": 2.86, "nearest_O's_metals": "Ga at 1.94 Å (5 O), In at 2.31 Å (6 O)", "Bader_charge_e": 0.59}], "from_the_chosen_site_Å": 3.67, "film's_change": {"furthest_move": "In by 1.27 Å", "move_over_0.5_Å": "2 In, 10 O and 2 Zn", "bonds_broken": "5 In–O, 1 Ga–O and 2 Zn–O", "bonds_made": "2 In–O, 1 Ga–O and 2 Zn–O"}, "atoms_within_3.5_Å_xyz": "H 0.00 0.00 0.00; O 0.53 -0.81 -0.01; O -0.54 1.04 1.89; Ga 2.40 -0.37 0.25; Ga 0.22 -0.59 2.56; O -2.06 -1.64 -0.89; In -0.68 -2.70 0.51; O 2.51 1.46 0.09; O 1.99 0.03 2.23; In 1.43 2.13 1.79; O -1.90 -1.70 1.95; Zn -1.58 -1.15 -2.64; O 2.64 -1.25 -1.62; O 0.62 -2.38 2.31", "H's_wavenumbers_cm⁻¹": [3714, 937, 518], "formation_energy_eV": {"r²SCAN": -0.99, "HSE06": -0.86, "DD-PBE0": -0.38, "HISS": -0.56, "HSE06, relaxed": -0.84}, "of_which_the_images'_correction_in_r²SCAN_eV": 0.12}, {"charge": "0", "searched_without": "any start from the hydroxyl beside trapped electrons, which with one electron may be a form too, and the lowest", "starting_structures": "2, of which 1 trapped their charge elsewhere in the film and 1 gave electrons to the conduction band", "no_form": "r²SCAN found none here, and the hybrids weren't tried."}, {"charge": "−1", "searched_as": "H⁻ on metal", "starting_structures": "43, of which 26 went to another place or bonding and 1 gave electrons to the conduction band", "hydrogen_is": "H on metal", "hydrogen": [{"nearest_O_Å": 2.785, "its_metals": "Zn at 1.66 Å (3 O), Zn at 1.75 Å (3 O)", "Bader_charge_e": -0.44}], "from_the_chosen_site_Å": 3.3, "film's_change": {"furthest_move": "Zn by 1.88 Å", "move_over_0.5_Å": "4 Zn, 13 O and 1 Ga", "bonds_broken": "3 In–O, 3 Ga–O and 3 Zn–O", "bonds_made": "2 In–O, 2 Ga–O and 3 Zn–O"}, "atoms_within_3.5_Å_xyz": "H 0.00 0.00 0.00; Zn -0.93 -1.15 0.75; Zn 1.26 0.79 -0.94; O 2.46 -0.71 -1.09; O -2.80 -0.92 0.09; O 1.81 2.41 0.11; O -1.32 -0.78 2.70; O 2.41 -0.99 1.98; O -0.91 -3.12 0.73; Ga 2.81 -1.79 0.34; O 0.23 2.01 2.71; O 1.24 1.65 -2.70; O -1.52 -1.90 -2.50", "H's_wavenumbers_cm⁻¹": [1602, 614, 521], "highest_filled_Kohn–Sham_level_with_over_8%_on_H,_where_near_or_over_the_valence_edge_eV": {"HISS": -3.5}, "formation_energy_eV": {"r²SCAN": 0.29, "HSE06": 0.19, "DD-PBE0": -0.28, "HISS": -0.07, "HSE06, relaxed": 0.09}, "of_which_the_images'_correction_in_r²SCAN_eV": 0.06}, {"charge": "−1", "searched_as": "a hydroxyl beside two trapped electrons", "starting_structures": "102, of which 33 went to another place or bonding, 20 gave electrons to the conduction band and 7 trapped their charge elsewhere in the film. The structure given was relaxed from a minimum of another search in this cell", "hydrogen_is": "a hydroxyl", "hydrogen": [{"nearest_O_Å": 0.985, "next_O_Å": 1.76, "between_those_O_Å": 2.71, "nearest_O's_metals": "Zn at 2.02 Å (4 O), Zn at 2.08 Å (4 O), In at 2.29 Å (5 O)", "Bader_charge_e": 0.62}], "trapped_electrons": {"of_the_highest_filled_level": "In with 3 O has 37% (and gains 1.05 e)"}, "from_the_chosen_site_Å": 3.01, "film's_change": {"furthest_move": "In by 2.97 Å", "move_over_0.5_Å": "1 In, 2 Zn and 2 O", "bonds_broken": "2 In–O and 2 Zn–O", "bonds_made": "1 In–O, 1 Ga–O and 2 Zn–O"}, "atoms_within_3.5_Å_xyz": "H 0.00 0.00 0.00; O 0.96 0.22 0.09; O -1.53 -0.62 -0.60; Zn 1.50 1.15 -1.61; Zn -1.70 -1.66 1.03; In -0.27 -2.02 -1.88; Zn 1.99 1.32 1.53; In 2.67 -1.28 -0.14; Zn -0.24 2.97 0.30; O 0.24 2.67 -1.54; O -0.69 -3.16 0.04; O 2.46 -0.44 -2.08; O 1.19 0.53 3.01; O -0.41 -2.03 2.60", "H's_wavenumbers_cm⁻¹": [3297, 958, 865], "trapped_electrons'_Kohn–Sham_level_eV": {"r²SCAN": -0.39, "HSE06": -0.97, "DD-PBE0": -2.03, "HISS": -1.44, "HSE06, relaxed": -1.07}, "formation_energy_eV": {"r²SCAN": 0.08, "HSE06": -0.15, "DD-PBE0": -0.57, "HISS": -0.25, "HSE06, relaxed": -0.17}, "of_which_the_images'_correction_in_r²SCAN_eV": 0.1, "relaxed_at_+1,_in_r²SCAN_at_the_lower_cutoff": {"over_the_form_given_at_+1_eV": 0.6, "film's_furthest_atom_from_its_first_place_Å": 2.73}}], "level_(+1/−1)_from_the_conduction_edge_eV": {"r²SCAN": 0.54, "HSE06": 0.35, "DD-PBE0": -0.1, "HISS": 0.15, "HSE06, relaxed": 0.33}, "that_level_with_each_form_at_−1_eV": {"searched as H⁻ on metal": {"r²SCAN": 0.64, "HSE06": 0.52, "DD-PBE0": 0.05, "HISS": 0.25, "HSE06, relaxed": 0.46}, "searched as a hydroxyl beside two trapped electrons": {"r²SCAN": 0.54, "HSE06": 0.35, "DD-PBE0": -0.1, "HISS": 0.15, "HSE06, relaxed": 0.33}}, "stable_charge_at_the_conduction_edge,_before_any_hop": {"r²SCAN": "+1", "HSE06": "+1", "DD-PBE0": "−1", "HISS": "+1", "HSE06, relaxed": "+1"}, "those_methods_agree_on_it": false, "notes": ["At charge +1, it settled outside the places or the bonding that were searched, and the values are for where it went.", "At charge +1, the film doesn't go back once the defect is undone, but in r²SCAN stays 0.15 eV over where it began.", "In the first form at −1, the film doesn't go back once the defect is undone, but in r²SCAN stays 0.21 eV over where it began."], "note_on_the_runs": "A run of rough relaxations has up to four, with the time of all and the steps of the longest.", "run_times": ["rough r²SCAN relaxations of a search, in our DFT code, 30 runs (168 to 169 atoms): 51 to 617 s each on 8 vCPUs (AMD EPYC, Intel Xeon).", "relaxations with a learned potential, and not DFT, 2 runs (169 atoms): 3 to 8 s each on one shared H100.", "rough r²SCAN relaxations of a search, in our DFT code, 33 runs (168 to 169 atoms): 124 to 2,346 s each on 4 vCPUs (AMD EPYC, Intel Xeon).", "r²SCAN relaxation and single point, in our DFT code, 6 runs (168 to 169 atoms): 189 to 423 s each on 8 vCPUs (AMD EPYC).", "single points in HSE06, DD-PBE0, HISS, with the search for lower states, in our DFT code, 2 runs (169 atoms): 46 to 47 s each on one H100.", "HSE06 relaxation and single point, in our DFT code, 3 runs (168 to 169 atoms): 22 to 32 s each on one H100.", "r²SCAN force constants by finite differences, in our DFT code, 3 runs (169 atoms): 226 to 429 s each on 8 vCPUs (AMD EPYC).", "single points in HSE06, DD-PBE0, HISS, with the search for lower states, in our DFT code, 2 runs (168 to 169 atoms): 41 to 54 s each on one H200.", "HSE06 relaxation and single point, in our DFT code (169 atoms): 22 s on one H200.", "the molecule H₂ in each method, in our DFT code (2 atoms): 47 s on one H200.", "r²SCAN relaxation and single point, in our DFT code (168 atoms): 16 s on one H200.", "single points in r²SCAN, HSE06, DD-PBE0, HISS, with the search for lower states, in our DFT code (168 atoms): 133 s on one H200.", "single points in HSE06, with the search for lower states, in our DFT code (168 atoms): 43 s on one H200."]}